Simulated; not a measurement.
{"formula": "Fe3Ni12Zn", "space_group": "P4/mmm", "property": "relaxed structure and formation energy", "method": {"name": "r²SCAN", "program": "dft", "known_error": "On magnetic metals in our tests, it missed measured formation enthalpies by 0.08 eV per atom and volumes by 2% on average. Its competing phases and elements may have used any of our builds. Put on one zero, their energies agreed within 0.13 meV per atom in nine of ten, but about one magnetic run in fifty ended in another state."}, "notes": ["A learned potential took the relaxation's first steps, and DFT finished it. No distortion of lower symmetry was looked for, except any that an order of spins or orbitals brings, so the crystal may be unstable against one.", "The hull is built from a list of measured and predicted phases of these elements, in the same method. Most of those were relaxed by a learned potential and then loosely by DFT, which in a few left the potential's cell as it was.", "In our tests the cohesive energies of 22 transition metals missed by 0.4 eV per atom on average, and a compound carries its elements' errors in proportion.", "The states at the Fermi level are averaged over about 0.1 eV.", "A label such as Fe1 counts that element's sites, in the structure's order.", "The formation energy is relative to ferromagnetic bcc Fe, ferromagnetic fcc Ni and hcp Zn.", "Our list of phases has no other structure of this formula, so none was compared.", "r²SCAN puts the magnetic metals Cr, Fe and Co too low in energy beside many of their compounds, so one that has been made can seem unstable, most of all where that element is among its competing phases. In our tests, the formation energies of CoSb, Co₂P, Zr₂Co, HfCo₂, FeGe, FeSi and Cr₃Si lay about 0.1 to 0.2 eV per atom above measured ones, but those of Pt's alloys with Cr or Fe (CrPt₃, FePt, FePt₃ and Fe₃Pt) lay about as far below.", "r²SCAN can give a metal moments that are too large, or that the real one lacks, and can choose the wrong order."], "structure": {"cell": {"a": 3.52, "c": 14.038}, "sites": [["Fe", "1a", 0, 0, 0], ["Fe", "2g", 0, 0, 0.2513], ["Ni", "1c", 0.5, 0.5, 0], ["Ni", "1d", 0.5, 0.5, 0.5], ["Ni", "2h", 0.5, 0.5, 0.2485], ["Ni", "4i", 0, 0.5, 0.1246], ["Ni", "4i", 0, 0.5, 0.3725], ["Zn", "1b", 0, 0, 0.5]], "relaxed_in": "r²SCAN", "before_relaxation": {"source": "a calculated one, made by putting other elements into a structure from the Materials Project or the Crystallography Open Database and relaxing it with the learned potential PET-OMat", "space_group": "P4/mmm", "cell": {"a": 3.54, "c": 14.14}, "sites": [["Fe", "1a", 0, 0, 0], ["Fe", "2g", 0, 0, 0.2506], ["Ni", "1c", 0.5, 0.5, 0], ["Ni", "1d", 0.5, 0.5, 0.5], ["Ni", "2h", 0.5, 0.5, 0.2481], ["Ni", "4i", 0, 0.5, 0.1242], ["Ni", "4i", 0, 0.5, 0.3714], ["Zn", "1b", 0, 0, 0.5]]}}, "values": {"formation_energy_eV_per_atom": -0.133, "energy_above_hull_meV_per_atom": 0, "cohesive_energy_eV_per_atom": 4.59, "band_gap_eV": 0.0, "states_at_fermi_level_per_eV_per_atom": 0.48, "unenhanced_sommerfeld_coefficient_mJ_per_K2_per_mol_of_atoms": 1.13, "density_g_per_cm3": 8.95, "volume_Å3_per_atom": 10.87, "magnetic_order": "ferromagnetic", "kind_of_order_is_decided_in_this_method": true, "net_moment_μB_per_formula_unit": 17.08, "dimensions_of_bonding": 3, "is_polar": false, "nearest_neighbours_Å": {"Fe–Ni": 2.45, "Ni–Ni": 2.47, "Ni–Zn": 2.49}, "neighbours": {"Fe1 and Fe2": "12 Ni at 2.45 to 2.50 Å [cuboctahedron]", "Ni1, Ni3 and Ni4": "8 Ni at 2.47 to 2.49 Å and 4 Fe at 2.48 to 2.50 Å [cuboctahedron]", "Ni2": "4 Zn at 2.49 Å and 8 Ni at 2.51 Å [cuboctahedron]", "Ni5": "2 Fe at 2.45 Å, 8 Ni (2 at 2.48, 4 at 2.49 and 2 at 2.51 Å) and 2 Zn at 2.51 Å [cuboctahedron]", "Zn": "12 Ni (4 at 2.49 and 8 at 2.51 Å) [cuboctahedron]"}, "shortest_distances_of_other_pairs_Å": {"Fe–Zn": 3.49, "Fe–Fe": 3.52, "Zn–Zn": 3.52}, "lowest_mixture_of_other_formulas": [{"formula": "Fe4Ni15Zn", "space_group": "P4/mmm", "share_of_atoms": 0.625, "formation_energy_eV_per_atom": -0.132, "structure_is_from": "Alexandria"}, {"formula": "Fe2Ni9Zn", "space_group": "P4/mmm", "share_of_atoms": 0.375, "formation_energy_eV_per_atom": -0.133, "structure_is_from": "Alexandria"}], "energy_above_that_mixture_meV_per_atom": 0}, "notes_on_the_results": {"notes": ["The relaxed crystal is itself among the listed phases, one from Alexandria."]}, "run_times": {"relaxation_and_ground_state": ["The learned potential PET-OMat, first guess at the structure, which DFT may not use (16 atoms): 9 s on 4 vCPUs (AMD EPYC).", "r²SCAN single point, 19 runs: from 13 s (16 atoms, 256 k-points, light settings) to 12 min (32 atoms, 128 k-points, spin-polarised, light settings) on 4 vCPUs, summing to 48 min.", "r²SCAN relaxation, 2 runs (spin-polarised): 56 s (16 atoms, 256 k-points, 5 steps) and 2.4 min (32 atoms, 128 k-points, 4 steps) on 4 vCPUs (Intel Xeon 6975P-C).", "r²SCAN single point with band energies (16 atoms, 1,176 k-points, bands at 141 k-points, spin-polarised): 2.1 min on 4 vCPUs (AMD EPYC 9R45).", "Together these used 3.5 vCPU-hours."]}}